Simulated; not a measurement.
{"formula": "La3Cu3Ga2", "space_group": "Cmcm", "property": "orbital make-up of the electronic states", "method": {"name": "r²SCAN, with Löwdin's projections of the states", "program": "our DFT code", "known_error": "In our tests on 61 crystals, our DFT code and VASP agreed within 0.05 eV on a centre and 1 point on a share nine times in ten, but another choice of orbitals often changes a share by 10 to 60% of itself, and typically moves a centre by 0.1 eV, or by 0.3 for an early metal's d and 0.7 for a metal's p."}, "notes": ["Our DFT code projects the states on free atoms' orbitals, made orthogonal by Löwdin's method, and our own script averages over energy, so counts and shares are approximate.", "A shell's centre is the mean energy of the middle 80% of its filled states, over all its element's atoms, and its marks are the means around their 10% and 90% points. Its count includes its share of the bonds, so a formally empty shell has one too.", "Energies are from the Fermi level, and states are counted down to −12 eV, or −17 for La 5d, Ga 4s and Ga 4p. A shell may have gaps between its marks, so its centre is a mean and needn't be a level. Weight in a distant band can pull a mark far out, and the centre too.", "Densities of states are of both spins, and are converged to about 5%, except beside narrow peaks and in dips. Those at the Fermi level are averaged over about 0.1 eV, so beside a steep edge they take in its tail.", "The rest of the states lies in shells that aren't named, such as most elements' outer s, or in no orbital, as between the atoms. Most metals' empty p shells aren't projected on, so their neighbours' counts and shares take in part of that weight.", "The d shell of La is wide enough to take in part of the neighbours' states, so its weight in the filled states and at the Fermi level can be too high.", "The f shell of La is empty in the free atom, so its count is mixed in from other states, and its weight in the filled states and at the Fermi level depends much on the projection."], "structure": {"cell": {"a": 4.496, "b": 10.74, "c": 14.85}, "sites": [["La", "4c", 0, 0.0905, 0.25], ["La", "8f", 0, 0.3944, 0.0987], ["Cu", "4c", 0, 0.7964, 0.25], ["Cu", "8f", 0, 0.1107, 0.0411], ["Ga", "8f", 0, 0.3064, 0.6008]], "relaxed_in": "r²SCAN", "starting_structure": "a calculated one from the Alexandria database"}, "values": {"filled_shells": {"La 5d": {"electrons_per_atom": 2.3, "centre_eV": -1.9, "lower_mark_eV": -5.3, "upper_mark_eV": -0.2}, "La 4f": {"electrons_per_atom": 0.2, "centre_eV": -1.41, "lower_mark_eV": -3.7, "upper_mark_eV": -0.1}, "Cu 3d": {"electrons_per_atom": 9.7, "centre_eV": -3.09, "lower_mark_eV": -3.5, "upper_mark_eV": -2.5}, "Ga 4s": {"electrons_per_atom": 1.2, "centre_eV": -6.24, "lower_mark_eV": -7.3, "upper_mark_eV": -2.2}, "Ga 4p": {"electrons_per_atom": 2.4, "centre_eV": -1.95, "lower_mark_eV": -4.2, "upper_mark_eV": -0.3}}, "states_at_the_fermi_level_per_eV_per_atom": 0.96, "mean_states_per_eV_per_atom_in_ranges_from_the_fermi_level": {"−1.5 to 0 eV": 0.68, "−0.3 to 0 eV": 0.79, "0 to 0.3 eV": 0.71, "0 to 1.5 eV": 0.78}, "shares_at_the_fermi_level_percent": {"La 5d": 46, "Ga 4p": 29, "Cu 3d": 6, "La 4f": 6, "Ga 4s": 1, "the rest": 12}, "states_at_the_fermi_level_per_eV_per_atom_of_its_element": {"La 5d": 1.17, "La 4f": 0.14, "Cu 3d": 0.16, "Ga 4s": 0.049, "Ga 4p": 1.11}}, "ground_state": {"method": "r²SCAN", "program": "our DFT code", "energy_above_hull_meV_per_atom": 46, "magnetic_order": "none"}, "notes_on_the_results": {"notes": ["Within 1.5 eV of the Fermi level the density of states, per eV and atom and averaged over about 0.1 eV, is highest (0.97) at −0.05 eV. Within 1.5 eV of the Fermi level it is lowest (0.34) at the lower end of that range."]}, "run_times": {"this_property": ["Our DFT code, r²SCAN single point with density of states (16 atoms, 243 k-points, 1,280-point k-mesh for the density of states): 73 s on 16 vCPUs (AMD EPYC)."]}}